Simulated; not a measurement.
{"formula": "DyNiGe3", "space_group": "Cmmm", "property": "optical response and colour of a metal", "method": {"name": "r²SCAN", "program": "our DFT code", "known_error": "In our tests on 21 metals, its reflectance near 633 nm missed the measured one by 4 percentage points in the median, but by 19 to 28 in copper, TiN and AuAl₂, and in an earlier test by 38 in VN."}, "notes": ["The spectrum is that of independent particles, without local fields or spin–orbit coupling. The free electrons' damping isn't calculated, but taken as 0.1 eV. The transitions between bands are smeared by 0.1 eV, and their lifetimes, which would smooth peaks and dips, are left out.", "A reflectance is a flat surface's at normal incidence, and the colour is that of its mirror reflection in daylight. They and ε are means over polarisations. The film is free-standing and has that mean ε, and the sunlight is AM1.5G. The sphere is far smaller than the wavelength, and a value for a range is a mean over photon energy.", "The 4f electrons of Dy are held in the core, so every transition from or to them is missing.", "The lowest plasmon is taken as the first energy at which ε₁ rises through zero with an ε₂ under 2, or under 5 if that zero is sharp. The strongest peak of energy loss can lie far higher. Over 8 eV ε₁ often grazes zero, so the plasmon can be many eV wide, and another zero could have counted. Its energy hasn't been tested against measurement.", "The remaining notes are on the crystal's structure and ground state.", "Dy is calculated as trivalent, with its 4f electrons held in the core, so their moment and levels are left out. Its PAW file is pslibrary's, regenerated with an added f projector that was set by agreement with VASP."], "values": {"unscreened_plasma_energy_of_free_electrons_eV": 4.18, "least_unscreened_plasma_energy_over_polarisations_eV": 2.53, "polarisation_of_plasmon_and_onset": "along a", "lowest_plasmon_eV": 16.65, "interband_onset_eV": null, "reflectance_percent": {"450 nm": 50, "550 nm": 54, "633 nm": 56, "650 nm": 57}, "permittivity_at_633_nm": {"ε1": 1.8, "ε2": 23}, "interband_ε2": {"0.5 eV": 31, "0.75 eV": 27, "1 eV": 21, "1.25 eV": 27, "1.5 eV": 24, "2 eV": 22, "3 eV": 15, "5 eV": 11}, "colour_CIELAB": {"L*": 79, "a*": 0, "b*": 4, "C*": 4}, "sunlight_absorbed_by_an_opaque_piece_percent": 44, "daylight_through_a_10_nm_film_percent": 22, "width_of_hyperbolic_range_eV": 0.0, "absorption_of_a_small_sphere_in_water_um2_per_um3": {"400 to 700 nm": 14, "700 to 1350 nm": 4.3}, "mean_interband_ε2_from_800_to_2500_nm": 25}, "structure": {"cell": {"a": 4.066, "b": 21.454, "c": 4.067}, "sites": [["Dy", "4i", 0, 0.1684, 0], ["Ni", "4j", 0, 0.3897, 0.5], ["Ge", "4i", 0, 0.4427, 0], ["Ge", "4j", 0, 0.0575, 0.5], ["Ge", "4j", 0, 0.2835, 0.5]], "relaxed_in": "r²SCAN", "starting_structure": "a calculated one from the Materials Project"}, "ground_state": {"method": "r²SCAN", "program": "our DFT code", "energy_above_hull_meV_per_atom": 0, "magnetic_order_without_4f_moments": "none"}, "notes_on_the_results": {"notes": ["The free electrons' plasma energy is 4.18 eV (5.0 along a, 2.5 along b and 4.6 along c). The plasmon is given for light polarised along a, where the crystal conducts best. That polarisation's ε₁ first rises through zero at 1.04 eV, but with an ε₂ of 26 that is too damped to count as a plasmon. The lowest zero that is sharp, or has little loss, is the plasmon at 16.65 eV.", "Up to 8 eV, the mean ε₂ of the transitions between bands has a local peak of 27 at 1.3 eV. For light polarised along a, the ε₂ of the transitions between bands is already over 1 at 0.3 eV, the lowest energy that is looked at, so no onset is given. A clear window, in which it stays under 1 just above the plasmon, is looked for only where the plasmon lies under 5 eV.", "At 633 nm, by axis, ε is −3.9 + 21i along a, 14 + 22i along b and −4.5 + 24i along c. Depending on the polarisation, it reflects 58% along a, 51% along b and 60% along c, a contrast of 10 points by the unrounded values.", "The absorption of a small sphere of it in water has no strong, clear peak between 0.5 and 5 eV, but rises to 49 μm² per μm³ by 5 eV. The sphere's plasmon needs ε₁ near −3.5 and a small ε₂.", "From 1.58 eV to 3.09 eV, ε₁ is negative for one polarisation and positive for another, and that is the widest of several such stretches. But to count as hyperbolic it has to be larger in size than ε₂ in both, and no such range is 0.05 eV wide. Within that stretch it comes nearest at 2.40 eV, where ε is −0.34 + 17i along a, 8.2 + 25i along b and −4.7 + 16i along c."]}, "run_times": {"this_property": ["Our DFT code, r²SCAN single point with independent-particle optics (10 atoms, 432 k-points, 73 empty bands): 25 min on 4 vCPUs (AMD EPYC)."]}}